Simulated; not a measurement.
{"formula": "TiAl5", "space_group": "P6_322", "property": "Bader charges", "method": {"name": "r²SCAN, with Bader's analysis of the density", "program": "our DFT code", "known_error": "In our tests on over 100 crystals, our DFT code's and VASP's mean charges of an element differed by 0.01 e in the median, and by about 0.3 e at most, in perchlorates, where our DFT code's match a calculation with all the electrons."}, "notes": ["Sites are numbered by element in the order of the structure's list, and are given only where an element's atoms differ by 0.05 e or more.", "A Bader charge is not an oxidation state: in a salt it's usually smaller, and in an alloy it also counts how the atoms share the space.", "Our own script averages the atoms' charges, and gives any maximum of the density on a bond between two like atoms of a non-metal or metalloid to those atoms.", "Electrons between the atoms, as in an electride, count as an atom's unless the density has a maximum there.", "The remaining notes are on the crystal's structure and ground state.", "r²SCAN can give a metal moments that are too large, or that the real one lacks, and can choose the wrong order."], "structure": {"cell": {"a": 4.923, "c": 9.121}, "sites": [["Ti", "2c", "1/3", "2/3", 0.25], ["Al", "2b", 0, 0, 0.25], ["Al", "2d", "1/3", "2/3", 0.75], ["Al", "6g", 0.666, 0, 0]], "relaxed_in": "r²SCAN", "starting_structure": "a calculated one from the Alexandria database"}, "values": {"mean_charges_e": {"Ti": 0.9, "Al": -0.18}, "charges_of_unlike_sites_e": {"Al1": 0.12, "Al2": -0.14, "Al3": -0.29}, "mean_basin_volumes_Å3": {"Ti": 12.3, "Al": 16.7}}, "ground_state": {"method": "r²SCAN", "program": "our DFT code", "energy_above_hull_meV_per_atom": 89, "magnetic_order": "ferromagnetic"}, "run_times": {"this_property": ["Our DFT code, r²SCAN single point with Bader charges (12 atoms, 600 k-points, spin-polarised): 24 s on 16 vCPUs (Intel Xeon)."]}}